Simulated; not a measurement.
{"formula": "Na2VPN4", "space_group": "I-4", "property": "relaxed structure and formation energy", "method": {"name": "r²SCAN", "program": "dft", "known_error": "On compounds other than oxides and halides in our tests, it missed measured formation enthalpies by 0.06 eV per atom and volumes by 1.6% on average. Its competing phases and elements may have used any of our builds. Put on one zero, their energies agreed within 0.13 meV per atom in nine of ten, but about one magnetic run in fifty ended in another state."}, "notes": ["A learned potential took the relaxation's first steps, and DFT finished it. No distortion of lower symmetry was looked for, except any that an order of spins or orbitals brings, so the crystal may be unstable against one.", "The hull is built from a list of measured and predicted phases of these elements, in the same method. Most of those were relaxed by a learned potential and then loosely by DFT, which in a few left the potential's cell as it was.", "In our tests the cohesive energies of 22 transition metals missed by 0.4 eV per atom on average, and a compound carries its elements' errors in proportion.", "A label such as Na1 counts that element's sites, in the structure's order.", "The formation energy is relative to bcc Na, bcc V, black P (measured enthalpies usually start from red P or else from white P, which lies higher) and N₂ molecules.", "Our list of phases has no other structure of this formula, so none was compared.", "The gap in r²SCAN is typically 20 to 30% too narrow, by our tests."], "structure": {"cell": {"a": 5.077, "c": 7.673}, "sites": [["Na", "2a", 0, 0, 0], ["Na", "2c", 0, 0.5, 0.25], ["V", "2b", 0, 0, 0.5], ["P", "2d", 0, 0.5, 0.75], ["N", "8g", 0.1269, 0.2648, 0.6302]], "relaxed_in": "r²SCAN", "before_relaxation": {"source": "a calculated one from the Open Quantum Materials Database", "space_group": "I-4", "cell": {"a": 5.059, "c": 7.742}, "sites": [["Na", "2a", 0, 0, 0], ["Na", "2c", 0, 0.5, 0.25], ["V", "2b", 0, 0, 0.5], ["P", "2d", 0, 0.5, 0.75], ["N", "8g", 0.1305, 0.2653, 0.6306]]}}, "values": {"formation_energy_eV_per_atom": -0.85, "energy_above_hull_meV_per_atom": 10, "cohesive_energy_eV_per_atom": 4.52, "band_gap_eV": 2.18, "gap_is_direct": false, "least_direct_gap_eV": 2.31, "density_g_per_cm3": 3.09, "volume_Å3_per_atom": 12.36, "magnetic_order": "none", "dimensions_of_bonding": 3, "is_polar": false, "nearest_neighbours_Å": {"P–N": 1.64, "V–N": 1.79, "Na–N": 2.45}, "neighbours": {"Na1": "4 N at 2.45 Å [NaN₄, with angles of 100 and 132°; 4 more N at 3.20 Å]", "Na2": "8 N (4 at 2.50 and 4 at 3.22 Å), 4 Na at 3.18 Å and 4 V at 3.18 Å [4 more N at 3.58 Å]", "V": "4 N at 1.79 Å [VN₄ tetrahedron]", "P": "4 N at 1.64 Å", "N": "1 P at 1.64 Å, 1 V at 1.79 Å (P–N–V 136°) and 4 Na (2 at 2.45 to 2.50 and 2 at 3.20 to 3.22 Å)"}, "shortest_distances_of_other_pairs_Å": {"Na–P": 3.18}, "lowest_mixture_of_other_formulas": [{"formula": "NaPN2", "space_group": "I-42d", "share_of_atoms": 0.5, "formation_energy_eV_per_atom": -0.804, "structure_is_from": "the Materials Project"}, {"formula": "NaVN2", "space_group": "Pna2_1", "share_of_atoms": 0.5, "formation_energy_eV_per_atom": -0.915, "structure_is_from": "our own calculations"}], "energy_above_that_mixture_meV_per_atom": 10}, "notes_on_the_results": {"notes": ["Through its 4 N, Na1 shares edges with 4 Na, and corners with 4 V and 4 P. Through its 8 N, Na2 shares edges with 4 Na, 4 V and 2 P, and corners with 8 Na and 4 P. Through its 4 N, V shares edges with 4 Na, and corners with 4 Na and 4 P. Through its 4 N, P shares edges with 2 Na, and corners with 8 Na and 4 V.", "No moments survive from a start with parallel spins.", "The band gap is indirect, from Γ to the zone-boundary point k = (0, 0, 1). The least direct gap lies at Γ. Here k is in the reciprocal axes of the conventional cell."]}, "run_times": {"relaxation_and_ground_state": ["The learned potential PET-OMat, first guess at the structure, which DFT may not use (8 atoms): 8 s on 4 vCPUs (AMD EPYC).", "r²SCAN single point, 2 runs (8 atoms): 6 s (5×5×5 k-mesh, spin-polarised) and 9 s (432 k-points) on 4 vCPUs (Intel Xeon).", "r²SCAN relaxation (8 atoms, 5×5×5 k-mesh, 5 steps): 7 s on 4 vCPUs (Intel Xeon).", "r²SCAN single point with band energies, 2 runs (8 atoms, 5×5×5 k-mesh): 6 s (bands at 6 k-points) and 10 s (bands at 78 k-points) on 4 vCPUs (Intel Xeon).", "Together these used 3.1 vCPU-minutes."]}}